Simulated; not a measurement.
{"formula": "Pd5SiBi", "space_group": "P4/mmm", "property": "optical response and colour of a metal", "method": {"name": "r²SCAN", "program": "dft", "known_error": "In our tests on 21 metals, its reflectance near 633 nm missed the measured one by 4 percentage points in the median, but by 19 to 28 in copper, TiN and AuAl₂, and in an earlier test by 38 in VN."}, "notes": ["The spectrum is that of independent particles, without local fields or spin–orbit coupling. The free electrons' damping isn't calculated, but taken as 0.1 eV. The transitions between bands are smeared by 0.1 eV, and their lifetimes, which would smooth peaks and dips, are left out.", "A reflectance is a flat surface's at normal incidence, and the colour is that of its mirror reflection in daylight. They and ε are means over polarisations. The film is free-standing and has that mean ε, and the sunlight is AM1.5G. The sphere is far smaller than the wavelength, and a value for a range is a mean over photon energy.", "The lowest plasmon is taken as the first energy at which ε₁ rises through zero with an ε₂ under 2, or under 5 if that zero is sharp."], "structure": {"cell": {"a": 4.004, "c": 7.156}, "sites": [["Pd", "1a", 0, 0, 0], ["Pd", "4i", 0, 0.5, 0.3041], ["Si", "1b", 0, 0, 0.5], ["Bi", "1c", 0.5, 0.5, 0]], "relaxed_in": "r²SCAN", "starting_structure": "a calculated one, made by putting other elements into a structure from the Materials Project or the Crystallography Open Database and relaxing it with the learned potential PET-OMat"}, "values": {"unscreened_plasma_energy_of_free_electrons_eV": 4.3, "least_unscreened_plasma_energy_over_polarisations_eV": 4.18, "polarisation_of_plasmon_and_onset": "none, as they are those of the mean ε", "lowest_plasmon_eV": null, "interband_onset_eV": null, "reflectance_percent": {"450 nm": 56, "550 nm": 58, "633 nm": 61, "650 nm": 61}, "permittivity_at_633_nm": {"ε1": -6.4, "ε2": 22}, "interband_ε2": {"0.5 eV": 68, "0.75 eV": 50, "1 eV": 42, "1.25 eV": 34, "1.5 eV": 30, "2 eV": 21, "3 eV": 12, "5 eV": 6.4}, "plasmonic_quality_−ε1/ε2_at_633_nm": 0.29, "colour_CIELAB": {"L*": 81, "a*": 2, "b*": 3, "C*": 3}, "sunlight_absorbed_by_an_opaque_piece_percent": 38, "daylight_through_a_10_nm_film_percent": 24, "width_of_hyperbolic_range_eV": 0.0, "absorption_of_a_small_sphere_in_water_um2_per_um3": {"400 to 700 nm": 16, "700 to 1350 nm": 4.5}, "mean_interband_ε2_from_800_to_2500_nm": 44}, "ground_state": {"method": "r²SCAN", "program": "dft", "energy_above_hull_meV_per_atom": 3, "magnetic_order": "none"}, "notes_on_the_results": {"notes": ["The free electrons' plasma energy is 4.30 eV (4.4 across c and 4.2 along c). The mean ε₁ first rises through zero at 5.01 eV, but with an ε₂ of 6.4 that is too damped to count as a plasmon. The mean ε has no plasmon up to 24 eV.", "Up to 8 eV, the mean ε₂ of the transitions between bands has a local peak of 69 at 0.5 eV. It is already over 1 at 0.3 eV, the lowest energy that is looked at, so no onset is given.", "At 633 nm, depending on the polarisation, it reflects 64% across c and 57% along c, a contrast of 7 points.", "The absorption of a small sphere of it in water has no strong, clear peak between 0.5 and 5 eV, but rises to 64 μm² per μm³ by 5 eV. The sphere's plasmon needs ε₁ near −3.5 and a small ε₂.", "From 4.72 eV to 5.38 eV, ε₁ is negative for one polarisation and positive for another, and that is the widest of several such stretches. But to count as hyperbolic it has to be larger in size than ε₂ in both, and no such range is 0.05 eV wide. Within that stretch it comes nearest at 5.31 eV, where ε is −0.70 + 6.4i across c and 0.99 + 8.4i along c."]}, "run_times": {"this_property": ["r²SCAN single point with independent-particle optics (7 atoms, 512 k-points, 116 bands, k·p interpolation between the k-points): 78 s on 4 vCPUs (AMD EPYC)."]}}